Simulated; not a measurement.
{"formula": "BaPTe3", "space_group": "P2_1/c", "property": "electronic permittivity and Born charges", "method": {"name": "HSE06 perturbation theory, with the ions held, on the structure from r²SCAN+rVV10", "program": "dft", "known_error": "In our tests of HSE06 on 19 crystals without moments, the electronic permittivity was typically 2% from the measured one, and at worst 35% too low."}, "notes": ["The indices and the reflectance, at normal incidence, hold well below the gap and above the vibrations, and the polarisability is by Clausius and Mossotti's relation. A single permittivity is a mean over directions, and the single index and the reflectance follow from the mean electronic permittivity. The principal indices are listed lowest first, and the birefringence is their spread.", "Tensors have x along a and y in the plane of a and b, and a Born tensor is that of the atom at its site's listed position, with a row for each direction of the field. An element's sites are numbered in the structure's order.", "The structure's stability wasn't tested in HSE06.", "The values leave out spin–orbit coupling.", "The remaining notes are on the crystal's structure and ground state.", "The gap in r²SCAN+rVV10 is typically 20 to 30% too narrow, by our tests."], "caution": "Some of these results are doubtful; see the notes after them.", "values": {"electronic_permittivity": 7.76, "refractive_index": 2.79, "principal_refractive_indices": [2.745, 2.755, 2.854], "birefringence": 0.109, "reflectance_below_the_gap": 0.222, "electronic_polarisability_Å3_per_formula_unit": 28.9, "electronic_permittivity_tensor": [[7.64, 0, -0.16], [0, 7.54, 0], [-0.16, 0, 8.1]], "born_charges_e": [{"site": "Ba", "mean": 2.65, "tensor": [[2.73, 0.05, -0.12], [0.34, 2.58, -0.08], [-0.03, -0.33, 2.65]]}, {"site": "P", "mean": 0.97, "tensor": [[0.97, -0.31, -0.37], [-0.13, 0.92, 0], [0.33, -0.15, 1.02]]}, {"site": "Te1", "mean": -1.15, "tensor": [[-1.19, 0.25, 0.32], [0.06, -1.27, -0.12], [0.02, 0.06, -1.0]]}, {"site": "Te2", "mean": -1.13, "tensor": [[-1.09, 0.39, -0.29], [0.22, -1.16, -0.48], [-0.53, -0.78, -1.14]]}, {"site": "Te3", "mean": -1.35, "tensor": [[-1.43, -0.01, 0.46], [-0.08, -1.07, -0.41], [0.2, -0.01, -1.54]]}]}, "structure": {"cell": {"a": 7.745, "b": 8.346, "c": 13.169, "beta": 124.66}, "sites": [["Ba", "4e", 0.2212, 0.0903, 0.2531], ["P", "4e", 0.1023, 0.6046, 0.0579], ["Te", "4e", 0.1449, 0.1991, 0.9597], ["Te", "4e", 0.2718, 0.7159, 0.9617], ["Te", "4e", 0.3493, 0.5023, 0.2667]], "relaxed_in": "r²SCAN+rVV10", "starting_structure": "a calculated one from the Alexandria database"}, "ground_state": {"method": "r²SCAN+rVV10", "program": "dft", "energy_above_hull_meV_per_atom": 16, "magnetic_order": "none"}, "notes_on_the_results": {"notes": ["Those differ slightly, which adds to the error of any difference between the runs, and can by itself fail a check.", "The field's first k-mesh was too coarse, so HSE06's response is from a finer one.", "Where the gap without exact exchange is narrow or closed, as it is here, HSE06's electronic permittivity can be far off."]}, "run_times": {"this_property": ["HSE06 single point (20 atoms, 12 k-points): 21 s on 16 vCPUs (AMD EPYC).", "HSE06 DFPT permittivity and Born charges with their ground state (20 atoms, 12 k-points): 22 min on 32 vCPUs (AMD EPYC).", "r²SCAN DFPT permittivity and Born charges with their ground state (20 atoms, 12 k-points): 2.0 min on 16 vCPUs (AMD EPYC).", "r²SCAN DFPT permittivity and Born charges with their ground state (20 atoms, 36 k-points, further k-points of its own for the field's response): 81 s on 16 vCPUs (Intel Xeon).", "HSE06 DFPT permittivity and Born charges with their ground state (20 atoms, 54 k-points, further k-points of its own for the field's response): 6.7 min on 32 vCPUs (AMD EPYC).", "Together these used 16 vCPU-hours."]}}